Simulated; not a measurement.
{"formula": "LiNpSeS", "space_group": "R3m", "property": "effective masses", "method": {"name": "r²SCAN without spin–orbit coupling or phonons, as the bare bands' conductivity masses, averaged over each edge's carriers at 300 K", "program": "The DFT code and BoltzTraP2 26.3.1", "known_error": "We have no test on magnets or on f bands, whose masses depend strongly on the functional."}, "notes": ["A carrier's mass is the harmonic mean over directions.", "The distance to the next band is the least at one k-point, among the states within 0.1 eV of the edge.", "The masses are averaged over magnetic domains.", "A density-of-states mass is that of one band with both spins which would hold as many carriers.", "The moments are held in their order, which a real crystal may have lost at 300 K. Another order, even of nearly the same energy, can halve or double a heavy mass.", "In reality an actinide's 5f bands are much changed by spin–orbit coupling and by correlation, which are left out, so the figures for any edge that is made of them are only a rough guide.", "Coordinates of k are in the reciprocal axes of the conventional cell.", "The remaining notes are on the crystal's structure and ground state.", "A partly filled 5f shell has several states in r²SCAN, and a calculation can end in one that is up to 0.1 eV per atom above the lowest, with another gap and another ranking of the magnetic orders.", "The ground state's moments on neptunium are the spins alone, without the orbital moments that spin–orbit coupling brings. The real moments on neptunium, and their order, may be quite different, or they may vanish.", "r²SCAN puts the filled 5f levels of neptunium too high and the empty ones too low, so the real gap may be much wider than r²SCAN's.", "r²SCAN can choose the wrong magnetic order, or give one to a crystal that really has none."], "caution": "Some of these results are doubtful; see the notes after them.", "structure": {"cell": {"a": 4.111, "c": 19.055}, "sites": [["Li", "3a", 0, 0, 0], ["Np", "3a", 0, 0, 0.497], ["Se", "3a", 0, 0, 0.2554], ["S", "3a", 0, 0, 0.7516]], "relaxed_in": "r²SCAN", "starting_structure": "a calculated one from the Alexandria database"}, "values": {"electron_mass_mₑ": 0.31, "electron_masses_by_direction_mₑ": {"in the ab plane": 0.25, "along c": 0.62}, "electron_density_of_states_mass_mₑ": 0.5, "effective_density_of_conduction_states_at_300_K_per_cm3": 8.9e+18, "conduction_bottom_at": "zone-boundary point k = (0, 0.5, 1)", "distance_to_the_next_conduction_band_of_its_spin_eV": 0.67, "distance_to_the_conduction_bottom_of_the_other_spin_eV": 0.61, "hole_mass_mₑ": 0.89, "hole_masses_by_direction_mₑ": {"in the ab plane": 0.68, "along c": 2.5}, "hole_density_of_states_mass_mₑ": 1.9, "effective_density_of_valence_states_at_300_K_per_cm3": 6.7e+19, "valence_top_at": "zone-boundary point k = (0.5, 0, 0.5)", "distance_to_the_next_valence_band_of_its_spin_eV": 0.13, "distance_to_the_valence_top_of_the_other_spin_eV": 1.91}, "ground_state": {"method": "r²SCAN", "program": "dft", "energy_above_hull_meV_per_atom": 32, "magnetic_order": "ferromagnetic"}, "notes_on_the_results": {"notes": ["HSE06 puts the valence top at Γ, so the holes' masses may differ from these.", "The gap of these bands, 0.44 eV, is well under HSE06's, 1.09, so a light band's mass is probably too light.", "The remaining notes are on the crystal's structure and ground state.", "A distortion to a lower symmetry strains the crystal by up to 0.3% and shifts atoms by up to 0.01 Å, which is averaged out in the structure that is given."]}, "run_times": {"this_property": ["r²SCAN single point with band energies, 5 runs (4 atoms, 405 k-points, spin-polarised): from 24 s (bands at 172 k-points) to 1.8 min (bands at 265 k-points) on 16 vCPUs, summing to 5.2 min.", "BoltzTraP2, band interpolation and Boltzmann transport (4 atoms, 3 bands, 698 irreducible k-points): 12 s on 4 vCPUs (AMD EPYC).", "Together these used 85 vCPU-minutes."]}}